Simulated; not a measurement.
{"formula": "Sc3Ge2", "space_group": "P4/mbm", "property": "relaxed structure and formation energy", "method": {"name": "r²SCAN", "program": "dft", "known_error": "On alloys and other crystals with few anions or none in our tests, it missed measured formation enthalpies by 0.05 eV per atom and volumes by 1.5% on average. Its competing phases and elements may have used one too. Put on one zero, their energies agreed within 0.13 meV per atom in nine of ten, but about one magnetic run in fifty ended in another state."}, "notes": ["A learned potential took the relaxation's first steps, and DFT finished it. No distortion of lower symmetry was looked for, except any that an order of spins or orbitals brings, so the crystal may be unstable against one.", "The hull is built from a list of measured and predicted phases of these elements, in the same method. Most of those were relaxed by a learned potential and then loosely by DFT, which in a few left the potential's cell as it was.", "In our tests the cohesive energies of 22 transition metals missed by 0.4 eV per atom on average, and a compound carries its elements' errors in proportion.", "The states at the Fermi level are averaged over about 0.1 eV.", "A label such as Sc1 counts that element's sites, in the structure's order.", "The formation energy is relative to hcp Sc (ferromagnetic in r²SCAN, unlike the real metal; the moments lower it by about 40 meV per atom) and diamond Ge.", "Our list of phases has no other structure of this formula, so none was compared."], "structure": {"cell": {"a": 7.094, "c": 3.977}, "sites": [["Sc", "2a", 0, 0, 0], ["Sc", "4h", 0.1717, 0.6717, 0.5], ["Ge", "4g", 0.3705, 0.8705, 0]], "relaxed_in": "r²SCAN", "before_relaxation": {"source": "a calculated one from the Alexandria database", "space_group": "P4/mbm", "cell": {"a": 7.121, "c": 3.978}, "sites": [["Sc", "2a", 0, 0, 0], ["Sc", "4h", 0.1712, 0.6712, 0.5], ["Ge", "4g", 0.3699, 0.8699, 0]]}}, "values": {"formation_energy_eV_per_atom": -0.84, "energy_above_hull_meV_per_atom": 84, "cohesive_energy_eV_per_atom": 4.81, "band_gap_eV": 0.0, "states_at_fermi_level_per_eV_per_atom": 0.89, "unenhanced_sommerfeld_coefficient_mJ_per_K2_per_mol_of_atoms": 2.09, "density_g_per_cm3": 4.65, "volume_Å3_per_atom": 20.01, "magnetic_order": "none", "dimensions_of_bonding": 3, "is_polar": false, "nearest_neighbours_Å": {"Ge–Ge": 2.6, "Sc–Ge": 2.78}, "neighbours": {"Sc1": "4 Ge at 2.78 Å and 8 Sc at 3.30 Å [distorted cuboctahedron]", "Sc2": "6 Ge (2 at 2.82 and 4 at 2.93 Å) and 5 Sc (4 at 3.30 and 1 at 3.45 Å)", "Ge": "1 Ge at 2.60 Å and 8 Sc (2 at 2.78, 2 at 2.82 and 4 at 2.93 Å)"}, "lowest_mixture_of_other_formulas": [{"formula": "Sc5Ge3", "space_group": "P6_3/mcm", "share_of_atoms": 0.533, "formation_energy_eV_per_atom": -0.919, "structure_is_from": "the Materials Project"}, {"formula": "Sc4Ge3", "space_group": "I-43d", "share_of_atoms": 0.467, "formation_energy_eV_per_atom": -0.928, "structure_is_from": "OQMD"}], "energy_above_that_mixture_meV_per_atom": 84}, "notes_on_the_results": {"notes": ["No lower state came from starting with parallel or opposed spins. The first, coarse run had moments, which died in the relaxation."]}, "run_times": {"relaxation_and_ground_state": ["The learned potential PET-MAD, first guess at the structure, which DFT may not use (10 atoms): 8 s on 4 vCPUs (Intel Xeon).", "r²SCAN single point, 7 runs (10 atoms): from 10 s (448 k-points) to 34 s (216 k-points, spin-polarised, light settings) on 4 vCPUs, summing to 2.5 min.", "r²SCAN single point, 5 runs (spin-polarised, light settings): from 14 s (10 atoms, 216 k-points) to 41 s (20 atoms, 108 k-points) on 16 vCPUs, summing to 2.0 min.", "r²SCAN relaxation, 2 runs (10 atoms, 180 k-points, spin-polarised, 5 steps): 28 to 29 s each on 4 vCPUs.", "r²SCAN single point with band energies (10 atoms, 216 k-points, bands at 127 k-points): 11 s on 16 vCPUs (AMD EPYC).", "Together these used 49 vCPU-minutes."]}}